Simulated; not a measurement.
{"formula": "MnAl", "space_group": "I4_1/amd", "property": "electric field gradients and quadrupole couplings", "method": {"name": "r²SCAN", "program": "dft", "known_error": "In our tests on 74 crystals, none a known magnet or with a U, 83 quadrupole couplings lay typically 10% from the measured ones, but small ones can be far off, and in four salts with nearly degenerate d orbitals Fe's Mössbauer splittings were mostly 1.6 to 3 times too large."}, "notes": ["The gradients are for atoms at rest. Vzz is the tensor's principal value of largest size. A coupling is the size of eQVzz/h, for the isotope's tabulated quadrupole moment Q (Stone, IAEA, INDC(NDS)-0833, 2021).", "The gradients are those of the magnetic state, whose order, uneven filling of the orbitals or slight distortion can give a site a gradient or an asymmetry that the structure's symmetry forbids. Where it makes a site's atoms differ, the largest is given. An NQR line leaves out the hyperfine field of that order, which would split it.", "The remaining notes are on the crystal's structure and ground state.", "r²SCAN can give a metal moments that are too large, or that the real one lacks, and can choose the wrong order.", "r²SCAN's large moments on Mn made several metals' volumes over 5% too large in our tests."], "caution": "Some of these results are doubtful; see the notes after them.", "values": {"sites": {"Mn": {"Vzz_1e21_V_per_m2": -4.42, "asymmetry": 0.0, "isotope": "55Mn", "quadrupole_coupling_size_MHz": 35.2, "highest_NQR_line_MHz": 10.6}, "Al": {"Vzz_1e21_V_per_m2": 1.34, "asymmetry": 0.0, "Vzz_axis": "along c", "isotope": "27Al", "quadrupole_coupling_size_MHz": 4.74, "highest_NQR_line_MHz": 1.42}}}, "structure": {"origin_choice": 2, "cell": {"a": 3.673, "c": 8.257}, "sites": [["Mn", "4a", 0, 0.75, 0.125], ["Al", "4b", 0, 0.25, 0.375]], "relaxed_in": "r²SCAN", "starting_structure": "a calculated one from the Alexandria database"}, "ground_state": {"method": "r²SCAN", "program": "dft", "energy_above_hull_meV_per_atom": 37, "magnetic_order": "ferromagnetic"}, "notes_on_the_results": {"notes": ["By Löwdin's projections, Al's p orbital along the axis of Vzz holds 0.80 electrons, and the two across it 0.89 each on average. These counts move charge from anions to cations, so they compare only between sites with like neighbours, and to about 0.03 electron. In our tests an imbalance of under 0.2 electron followed the gradient poorly.", "At Mn, a coarser mesh of k-points may change the gradient by up to a quarter, or by 0.04 × 10²¹ V/m² where it is small.", "The remaining notes are on the crystal's structure and ground state.", "The crystal lies 37 meV per atom above another structure of this formula, one from the Materials Project in space group P4/mmm."]}, "run_times": {"this_property": ["r²SCAN single point with electric field gradients, 2 runs (4 atoms, spin-polarised): 23 s (7,776 k-points) and 40 s (18,000 k-points) on 16 vCPUs (Intel Xeon).", "r²SCAN single point (4 atoms, 3,888 k-points, spin-polarised): 53 s on 4 vCPUs (Intel Xeon).", "Together these used 20 vCPU-minutes."]}}